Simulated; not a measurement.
{"formula": "KAgNpS3", "space_group": "Cmcm", "property": "lattice thermal conductivity", "of": {"temperature_K": 600}, "method": {"name": "the phonons' Boltzmann equation with three-phonon, four-phonon and isotope scattering but none by spins, and wave-like tunnelling between branches, on forces from r²SCAN", "program": "The DFT code, phono3py 4.13 and FourPhonon 1.3, with our own scripts for the force constants", "known_error": "In our tests near 300 K, some in PBEsol, crystals that were too anharmonic for this method or had imaginary modes came out at 0.3 to 4 times the measured value."}, "notes": ["The forces are those of the ferromagnetic state that was calculated, at 0 K. Heat that the spins carry is left out, and so is their scattering of phonons. That scattering would lower the lattice's part, above all where the spins are disordered. In our test at 300 K, MnF₂, MnO and MnTe, and NiO and Fe₂O₃ with a U, came out at 0.7 to 1.4 times their measured conductivities, but Cr₂O₃ at 3.4 times.", "An element's sites are numbered in the order in which the structure lists them.", "Np is taken as one isotope, and the defects that radioactive decay leaves in a real crystal, which lower its conductivity, are left out.", "Wavevectors q are in the reciprocal axes of the conventional cell. After ≡ comes the shortest equivalent one.", "The vibrations are calculated without spin–orbit coupling, which can shift them with such heavy atoms.", "We haven't tested the vibrations of any compound of Np, Pu, Am or Cm against measurement.", "The remaining notes are on the crystal's structure and ground state.", "A partly filled 5f shell has several states in r²SCAN, and a calculation can end in one that is up to 0.1 eV per atom above the lowest, with another gap and another ranking of the magnetic orders.", "The ground state's moments on neptunium are the spins alone, without the orbital moments that spin–orbit coupling brings. The real moments on neptunium, and their order, may be quite different, or they may vanish.", "r²SCAN puts the filled 5f levels of neptunium too high and the empty ones too low, so the real gap may be much wider than r²SCAN's.", "With spin–orbit coupling a gap in r²SCAN is usually too narrow, so it needn't be nearer the real one than the gap without.", "r²SCAN can choose the wrong magnetic order, or give one to a crystal that really has none."], "caution": "Some of these results are doubtful; see the notes after them.", "values": {"conductivity_W_per_m_K": null}, "structure": {"cell": {"a": 4.104, "b": 14.027, "c": 10.491}, "sites": [["K", "4c", 0, 0.2612, 0.25], ["Ag", "4c", 0, 0.5465, 0.25], ["Np", "4a", 0, 0, 0], ["S", "4c", 0, 0.9382, 0.25], ["S", "8f", 0, 0.3743, 0.5404]], "relaxed_in": "r²SCAN", "starting_structure": "a measured one from the Crystallography Open Database"}, "ground_state": {"method": "r²SCAN", "program": "dft", "energy_above_hull_meV_per_atom": 0, "magnetic_order": "ferromagnetic", "kind_of_order_is_decided_in_this_method": false}, "notes_on_the_results": {"notes": ["The conductivity isn't settled, since in displacements as large as thermal motion's at 600 K the cubic forces are 30.9% of the harmonic ones, and we trust force constants of the lattice at rest only up to 30%. The fitted force constants give no imaginary phonon.", "Its phonons' widths are on average 9.5% of their frequencies, where we trust this perturbation theory only up to 8%. Without four-phonon scattering, whose calculated rates are unsure once they are so high, the mean width would be 4.1%. The solution itself came to 0.86 W/(m K), as a mean over directions. That and the figures below may be far off, and count as no values. In our tests, crystals that were too anharmonic mostly came out at 0.4 to 0.9 times their measured conductivities, but CuI at 4 times. The force constants were fitted to the forces in 110 randomly displaced supercells, with Born charges found by perturbation theory with PBEsol+U, on the crystal as relaxed in that, with a U of 4 eV on Np.", "By direction, the solution came to 1.20 W/(m K) along a, 0.30 along b and 1.07 along c.", "The heat capacity is 1.62 MJ/(m³ K). In displacements as large as classical thermal motion's, the cubic forces are 31% of the harmonic ones. The strongest bonds set that figure, which says little of a loosely held atom. Over all the modes, most of which carry little heat, the phonons' widths are on average 9.5% of their frequencies, and would be 4.1% without four-phonon scattering. Four-phonon collisions make 31% of the scattering of those that carry the heat.", "Half of the heat is carried by phonons below 35 cm⁻¹, and nine tenths below 96, in a spectrum that reaches 294 and whose widest gap runs from 140 to 181. Half is carried by free paths of over 9.0 nm, in modes that hold 1.0% of the heat capacity. Half is carried by phonons that are faster than 2.0 km/s, and half by those that live longer than 4.5 ps. These medians follow whichever modes still carry the heat, so more scattering can raise them. Those figures are of the mean over directions. In the worst one, half of the heat is carried by modes that hold 0.21% of the heat capacity, and the carriers' velocities have a median component that way of 1.2 km/s, and their lifetimes a median of 7.7 ps. In the best, those are 0.78%, 1.6 km/s and 3.9 ps.", "By frequency, in steps of 20 cm⁻¹ from zero, the shares of the heat are 14, 44, 17, 9, 8, 2, 1, 0, 0 and 1%, with 4% above 200. By branch, counted from the lowest at each wavevector, the first 6 carry 14, 24, 27, 7, 3 and 1%, and the other 30 together 24%.", "These are the 8 modes with the largest shares of the heat on this mesh of 750 wavevectors, each with its number of equivalent wavevectors, its frequency, speed and lifetime, and their joint share: branch 3 at q = (1/15, 0, 0), ×2, 22 cm⁻¹, 4.0 km/s, 36 ps, 5.3%; branch 3 at q = (0, 0, 1/5), ×2, 29 cm⁻¹, 4.2 km/s, 13 ps, 2.6%; branch 3 at q = (0, 1/5, 1/5), ×4, 30 cm⁻¹, 4.1 km/s, 8.8 ps, 2.6%; branch 3 at q = (1/15, 1/5, 1/5), ×8, 35 cm⁻¹, 3.7 km/s, 6.1 ps, 2.5%; branch 2 at q = (1/15, 0, 1/5), ×4, 23 cm⁻¹, 2.7 km/s, 19 ps, 2.4%; branch 2 at q = (1/15, 0, 0), ×2, 13 cm⁻¹, 2.3 km/s, 46 ps, 2.2%; branch 2 at q = (0, 0, 1/5), ×2, 14 cm⁻¹, 2.2 km/s, 38 ps, 2.2%; branch 2 at q = (1/15, 1/5, 1/5), ×8, 24 cm⁻¹, 2.5 km/s, 10 ps, 1.9%. The modes nearest Γ also stand for the longer waves that the mesh misses, so their shares, and those of the lowest frequencies, depend on the mesh. The four-phonon rates are sampled at random, so the lifetime and share of a mode that is scattered mostly that way can be far off.", "It would be 51% higher without four-phonon scattering, the same with one isotope of each element, and 1% lower by relaxation times, which treat every collision as resisting the flow. Tunnelling between modes gives 16% of it, or 0.14 W/(m K), which is left out of the shares of the heat above. Our own correction for the longest sound waves, which phono3py's mesh samples poorly, gives 11% of the conductivity. In grains of 100 nm, whose walls scatter every phonon, it is 0.73 W/(m K), or 85% as much. That includes 0.14 W/(m K) of tunnelling, which was calculated again with the walls' scattering added to the modes' widths. Of the heat in those grains, tunnelling aside, half is carried below 39 cm⁻¹ and nine tenths below 100, and the lowest three branches carry 59%. With tunnelling, the conductivity within such a grain is 1.00 W/(m K) along a, 0.27 along b and 0.93 along c. Tunnelling isn't calculated again for the mean values without four-phonon scattering and with one isotope of each element, but is held at 0.14 W/(m K).", "By the fitted force constants, the lowest optical mode at Γ is 47 cm⁻¹, moving the atoms mostly along b, with 78% of its kinetic energy on Ag and 14% on S; and the lowest mode of the waves that double the cell, at the zone-boundary point q = (1, 0, 0) ≡ (0, 1, 0), is 17 cm⁻¹, moving the atoms mostly along c, with 54% of its kinetic energy on Np, 24% on Ag and 21% on S (14% on S2). Under 40 cm⁻¹ the fit can be off by tens of cm⁻¹, and can hide a weak instability. A mode can be low because its atoms are heavy, so these shares needn't show which atom is held most loosely.", "At 600 K its phonons are strongly damped. Heat then also shifts their frequencies, which is left out, and can change the value by a third or more.", "A separate calculation of its harmonic spectrum, by frozen waves, found no imaginary mode at its own wavevectors.", "The remaining notes are on the crystal's structure and ground state.", "The magnetic order is undecided, since the lowest states are too close to rank with confidence."]}, "run_times": {"this_property": ["Drawing of randomly displaced supercells: 1 s on 4 vCPUs (AMD EPYC).", "r²SCAN single point, 110 runs (spin-polarised): from 2.1 min (36 atoms, 8 k-points) to 34 min (60 atoms, 24 k-points) on 16 vCPUs (AMD EPYC), summing to 17 h.", "r²SCAN single point, 12 runs (60 atoms, spin-polarised): from 3.1 min (2×2×2 k-mesh) to 2.0 h (24 k-points) on 32 vCPUs, summing to 6.7 h.", "r²SCAN single point, with its SCF unconverged, 6 runs (60 atoms, spin-polarised): from 12 min (2×2×2 k-mesh) to 50 min (24 k-points) on 16 vCPUs (AMD EPYC), summing to 2.1 h.", "PBEsol+U single point, 5 runs (12 atoms, spin-polarised): from 11 s (24 k-points, light settings) to 55 s (144 k-points) on 4 vCPUs (AMD EPYC), summing to 2.4 min.", "PBEsol+U search for the lowest filling of the orbitals, 2 runs (12 atoms, spin-polarised, light settings): 14 s (12 k-points) and 2.6 min (10 k-points) on 4 vCPUs (AMD EPYC).", "PBEsol+U relaxation (12 atoms, 48 k-points, spin-polarised, 7 steps): 2.5 min on 4 vCPUs (AMD EPYC).", "PBEsol+U single point with band energies, 2 runs (12 atoms, 144 k-points, spin-polarised): 22 s (bands at 52 k-points) and 30 s (bands at 27 k-points) on 16 vCPUs (AMD EPYC).", "PBEsol+U DFPT permittivity and Born charges with their ground state (12 atoms, 96 k-points, 96-point k-mesh for the field's response in a reduced basis, spin-polarised): 4.5 min on 16 vCPUs (AMD EPYC).", "phono3py and FourPhonon, phonon Boltzmann transport with three-phonon scattering and randomly sampled four-phonon processes, after a fit of force constants to given forces (12 atoms, 750 three-phonon q-points): 3.4 min on 16 vCPUs (Intel Xeon).", "Together these used 517 vCPU-hours."]}}